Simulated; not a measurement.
{"formula": "HgB4O7", "space_group": "Pmn2_1", "property": "spin–orbit splittings at the band edges", "method": {"name": "r²SCAN with spin–orbit coupling", "program": "dft", "known_error": "In our tests on 11 semiconductors with no atom heavier than tellurium, r²SCAN's split-off energies were typically 5% under the measured ones (in Carrier and Wei, arXiv:cond-mat/0403409), while its gaps are usually too narrow, and its spin splittings have had only one test against measurement (Sakano et al., arXiv:1205.3005)."}, "notes": ["The bands, and so the gap, were made self-consistent with spin–orbit coupling, with no atom moved.", "Coordinates of k are in the reciprocal axes of the conventional cell.", "The remaining notes are on the crystal's structure and ground state.", "The measured crystal that matches it was made under high pressure, and may be only metastable at normal pressure.", "A real form can lie above another if it is made at high pressure or temperature. DFT can also misrank two forms, as r²SCAN puts rutile above anatase, and hcp Co above bcc.", "The gap in r²SCAN is typically 20 to 30% too narrow, by our tests."], "values": {"r²SCAN_gap_without_the_coupling_eV": 2.39, "r²SCAN_gap_with_the_coupling_eV": 2.37, "valence_top_at": "near k = (0.33, 0.5, 0.5)", "conduction_bottom_at": "Γ", "valence_spin_splitting_meV": 0, "valence_spin_splitting_coefficient_α_eV_Å": 0.08, "conduction_spin_splitting_meV": 0, "conduction_spin_splitting_coefficient_α_eV_Å": 0.07}, "structure": {"cell": {"a": 10.678, "b": 4.39, "c": 4.193}, "sites": [["Hg", "2a", 0, 0.1805, 0], ["B", "4b", 0.1204, 0.6734, 0.4933], ["B", "4b", 0.249, 0.8258, 0.9717], ["O", "2a", 0, 0.7742, 0.3846], ["O", "4b", 0.1343, 0.7287, 0.8321], ["O", "4b", 0.1398, 0.3535, 0.4192], ["O", "4b", 0.2227, 0.8646, 0.3283]], "relaxed_in": "r²SCAN", "starting_structure": "a measured one from the Crystallography Open Database"}, "ground_state": {"method": "r²SCAN", "program": "dft", "energy_above_hull_meV_per_atom": 34, "magnetic_order": "none"}, "notes_on_the_results": {"notes": ["Without the coupling, neither edge is a threefold level that lies clear of the other bands, so no split-off energy is given.", "Spins at the valence edge: the band's two branches lie within 1 meV of each other. Near the zone-boundary point k = (0.5, 0.5, 0.5) they part by 2αk, with a linear coefficient α of 0.08 eV Å along [0 0 1] and next to nothing across it. The two branches carry next to no spin.", "Spins at the conduction edge: the band's two branches lie within 1 meV of each other. Near Γ they part by 2αk, with a linear coefficient α of 0.07 eV Å along [0 1 0], under 0.05 along [1 0 0], and next to nothing at right angles to both. The spins circle round the point at right angles to k, in Rashba's pattern. Their component along any one axis makes up at most 69% of their squared length, with each direction of k weighted by its splitting squared. Rashba's pattern makes up 96% of the spins' squared length, with the same weights.", "The remaining notes are on the crystal's structure and ground state.", "The crystal lies 34 meV per atom above another structure of this formula, one from the Materials Project in space group Pbca."]}, "run_times": {"this_property": ["r²SCAN+SOC single point with band energies (24 atoms, 60 k-points, with a search for the band edges over many further k-points): 99 s on 16 vCPUs (AMD EPYC)."]}}